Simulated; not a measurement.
{"formula": "Ni6AlSn", "space_group": "P4/mmm", "property": "magnetic ground state among collinear orders", "method": {"name": "r²SCAN", "program": "dft", "known_error": "On metals of V to Ni other than oxides and halides in our tests, it told rightly whether a magnet has a net moment or is an antiferromagnet in 82 of 96, made strong magnets' net moments 14% too large on average, and gave moments to 13 of 22 that have no magnetic order. Its competing phases and elements may have used any of our builds. Put on one zero, their energies agreed within 0.13 meV per atom in nine of ten, but about one magnetic run in fifty ended in another state."}, "notes": ["The moments are spins alone, and a site's is that within a sphere whose radius is about 0.4 of its atom's shortest bond.", "A label such as Ni1 counts that element's sites, in the structure's order.", "The values with spin–orbit coupling rest on a further run, with no atom moved and the spins started along c. All the others leave it out.", "Plain r²SCAN's moments in the antiferromagnetic metals that we tested were about right where the measured ones are large, but 1 to 2 μB too high where those are about 2 μB or less. Plain r²SCAN also gives moments, small or large, to many metals that have no magnetic order."], "caution": "Some of these results are doubtful; see the notes after them.", "values": {"magnetic_order": "antiferromagnetic", "kind_of_order_is_decided_in_this_method": false, "net_moment_μB_per_formula_unit": 0.0, "site_moments_μB": {"Ni1": [0.51, -0.51], "Ni3": [0.3, -0.3]}, "with_spin_orbit": {"sizes_of_spin_moments_μB": {"Ni": {"from": 0.0, "to": 0.5}}}, "without_it_on_the_same_k_points": {"sizes_of_spin_moments_μB": {"Ni": {"from": 0.0, "to": 0.51}}}, "list_of_orders": [{"order": "the ground state's order (spins opposed in none of the Ni1–Ni1 pairs at 3.62 Å and all of the Ni3–Ni3 pairs at 3.79 Å)", "energy_meV_per_magnetic_atom": -2.0}, {"order": "parallel spins", "energy_meV_per_magnetic_atom": 0}, {"order": "spins opposed in half of the Ni1–Ni1 pairs at 3.62 Å and none of the Ni3–Ni3 pairs at 3.79 Å (0.2 μB on only 1/5 of the Ni)", "energy_meV_per_magnetic_atom": 15.9}]}, "structure": {"cell": {"a": 3.622, "c": 7.177}, "sites": [["Ni", "1a", 0, 0, 0], ["Ni", "1b", 0, 0, 0.5], ["Ni", "4i", 0, 0.5, 0.2362], ["Al", "1c", 0.5, 0.5, 0], ["Sn", "1d", 0.5, 0.5, 0.5]], "relaxed_in": "r²SCAN", "starting_structure": "a calculated one, made by putting other elements into a structure from the Materials Project or the Crystallography Open Database and relaxing it with the learned potential PET-OMat"}, "ground_state": {"method": "r²SCAN", "program": "dft", "energy_above_hull_meV_per_atom": 12}, "notes_on_the_results": {"notes": ["By their coarse meshes of k-points, the list's energies can be several meV off.", "The magnetic order is undecided, since the lowest states are too close to rank with confidence. One of them has a net moment of 1.2 μB per formula unit, and the values are for another. Spins are parallel out to 3.62 Å, and opposed in all of the Ni3–Ni3 pairs at 3.79 Å and in none at 4.25 Å. The spins form (001) layers 1.7 to 3.8 Å apart, three up and three down.", "This is the lowest state found from 15 collinear starts. The list's distances and energies, per magnetic atom, are from rougher runs with fewer k-points, on the structure relaxed from parallel spins. With the full k-points, and relaxed only where that promised a gain, this state lies 2.1 meV per magnetic atom below parallel spins. Relaxing this order promised next to no gain, so its structure is the one to which the parallel start relaxed. The list leaves out the state without moments, which lies at +17.0. The atoms that count as magnetic here are 5/6 of the Ni."]}}